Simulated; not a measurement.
{"material": "amorphous SiO₂/largely crystalline HfO₂ with an oxide layer of 75% Eu and 25% U", "family": "dipole layers between amorphous silica and largely crystalline hafnia", "design": {"dopant": "Eu", "codopant": "U", "share": 25}, "added_cations_1e14_per_cm2": {"Eu": 5.44, "U": 1.81}, "method": "Learned potentials made this structure. NEP89 quenched the two films, and PET-MAD relaxed them, and then, with every mass set to 25 u, melted the middle of the stack at 5000 K, held it at 3200 K for 4.5 ps, cooled it to 1400 K in 9 ps and then to 100 K, and relaxed it. r²SCAN in VASP at 420 eV (PAW, Γ point, dipole correction) then relaxed it for up to 12 steps, towards 0.12 eV/Å. Atoms tagged 0 stayed where the potentials put them, and those tagged 2 moved as one body. A threshold shift is the vacuum step of a blank, which is the same stack with a layer of HfO₂, less this stack's. The learned potential is poor for open 4f shells, so it melted Y in place of Eu, and only the DFT relaxation tells the two apart. There Eu is trivalent, with its 4f electrons held in the core, so their levels are left out of the gap. Our DFT code has no PAW file of Eu, Gd or Yb with 4f in the core, so VASP calculated these cells. The undoped ones are our DFT code's.", "check_against_measurements": "This method missed its check: for six elements, differences between mean shifts were 0.32 V off, where 0.25 was allowed and predicting no change gives 0.44. That supports a large change's direction, and not its size. The other quantities are unchecked. No measured shift was compared for Eu. No measured shift was compared for U.", "limits": "There is no silicon channel, gate metal or fixed charge, and the layer was put at the interface by hand. The potentials have no explicit long-range electrostatics. PET-MAD's energies favour large dipoles more than r²SCAN's do, so it probably exaggerates differences between layers. The slab's free faces can set its gap. The melt's height is fixed by an assumed volume for each oxide, which the added thickness mostly repeats.", "note": "This is one small glass. Its step scatters from glass to glass by 0.6 to 1.2 V, depending on the layer, so only the mean of many is a prediction. A state's shares are of its weight inside VASP's PAW spheres, and another division would give other shares.", "zero_of_the_shifts": "The blank only adds HfO₂ to HfO₂, which should shift nothing, yet its vacuum step lies 0.26 ± 0.05 V from that of the stack with no layer, for an unknown cause. So the zero of these shifts is unsure by about that much, and those from the blank were mostly more negative than the measured ones.", "threshold_shift_of_all_cells_V": {"mean": -0.337, "standard_error": 0.071, "cells": 123, "mean_from_the_stack_with_no_layer": -0.099}, "r2SCAN": {"vacuum_step_hafnia_less_silica_eV": -0.72, "slab_gap_eV": 1.17, "highest_filled_state_shares": {"Si": 0.0, "O": 0.92, "Hf": 0.07, "Eu": 0.0, "U": 0.0}, "lowest_empty_state_shares": {"Si": 0.0, "O": 0.01, "Hf": 0.0, "Eu": 0.0, "U": 0.98}, "threshold_shift_V": -0.806, "largest_force_left_eV_per_angstrom": 0.939, "dopants": {"Eu": {"effective_coordination_number": 5.72, "oxygen_bond_angstrom": 2.328, "share_of_its_oxygens_on_Si": 0.4, "share_of_its_oxygens_on_Hf": 0.53}, "U": {"effective_coordination_number": 4.38, "oxygen_bond_angstrom": 2.021, "share_of_its_oxygens_on_Si": 0.42, "share_of_its_oxygens_on_Hf": 0.25}}, "Si_O_Si_bridges": 40, "oxygens_on_one_Si": 16, "O_O_bonds": 0}, "structure_from_the_learned_potentials": {"cell_angstrom": [10.5, 10.5, 30.0], "elements": "Si Si O O Si O Si O Si Si O O O O O O Si O O Si O O Si O O O O O Si O O O O Si O O Si Si O O Si O Si Si O O Si Si O O O O O O Si O O O O O O O Si O O Si O Si Si O O Si O O O Hf Hf O Hf Hf O Hf Hf O O O O O O Hf O O O O O O O O O Hf Hf O O O Hf Hf O O O Hf O O O O Hf O Hf O O Hf Hf O Hf Hf Hf Hf O O O O O Hf O Hf O O O O O Hf O O O Hf O O Eu O O O O Eu Eu O Eu O O O U U Eu O O O Eu O O", "tags": "10101111000111100010000110110000000110011110001110101001110001100001000111221222111212212211122122212112111212222121112212112121112222112121112211111111111111111111111", "positions_angstrom": [[1.069, 2.466, 15.284], [3.743, 7.962, 6.413], [1.6, 8.039, 12.503], [6.683, 7.696, 8.308], [9.736, 5.974, 13.23], [1.264, 7.748, 9.762], [5.327, 0.519, 12.658], [2.735, 5.649, 9.572], [7.82, 4.75, 7.466], [2.595, 2.684, 7.742], [5.491, 1.182, 6.579], [5.501, 3.416, 18.674], [9.722, 7.669, 13.451], [4.056, 0.07, 13.576], [5.508, 10.406, 11.128], [7.615, 5.301, 8.984], [2.109, 6.927, 8.722], [10.08, 1.79, 8.579], [6.399, 6.664, 10.783], [6.416, 6.373, 9.192], [4.412, 10.348, 8.541], [3.906, 3.559, 8.062], [4.159, 0.345, 7.005], [6.521, 10.375, 13.552], [6.908, 7.349, 13.356], [9.396, 4.462, 7.302], [6.076, 4.976, 12.856], [4.044, 1.788, 10.618], [6.806, 7.455, 6.696], [1.114, 6.364, 7.59], [6.284, 1.548, 9.076], [2.072, 2.208, 9.179], [2.573, 7.153, 5.561], [4.028, 4.717, 9.182], [5.128, 5.672, 8.53], [9.052, 1.797, 12.973], [0.029, 8.784, 9.582], [6.64, 1.864, 7.51], [7.368, 5.939, 6.44], [3.494, 3.835, 12.732], [1.785, 8.846, 19.746], [10.232, 3.156, 15.845], [0.042, 1.307, 12.711], [9.496, 8.738, 6.768], [3.752, 9.564, 6.113], [1.523, 3.654, 7.069], [4.377, 3.042, 11.647], [0.754, 1.313, 9.604], [4.709, 4.185, 10.536], [0.493, 5.216, 5.373], [9.174, 5.562, 14.711], [6.892, 3.44, 7.233], [1.062, 2.132, 13.684], [9.544, 8.254, 8.329], [1.056, 6.641, 5.998], [0.666, 5.41, 12.879], [0.794, 10.204, 9.315], [0.501, 1.554, 11.164], [3.296, 7.754, 7.977], [2.926, 1.389, 6.852], [8.011, 1.134, 7.113], [0.138, 10.208, 13.101], [0.155, 8.689, 12.519], [10.473, 7.84, 5.816], [5.292, 7.533, 6.08], [9.605, 1.288, 7.085], [10.063, 10.273, 6.703], [5.044, 0.749, 9.806], [0.107, 3.94, 6.365], [7.954, 8.522, 6.226], [10.096, 2.412, 5.976], [6.979, 6.127, 12.229], [0.217, 3.986, 18.934], [7.579, 7.574, 19.064], [1.806, 3.95, 22.81], [8.526, 0.449, 24.192], [6.918, 2.097, 19.181], [4.525, 7.455, 22.617], [3.279, 0.452, 24.201], [5.94, 2.201, 23.091], [2.335, 7.265, 19.949], [3.774, 6.927, 16.659], [8.574, 4.229, 16.311], [9.777, 3.954, 22.606], [0.413, 2.216, 20.986], [9.776, 0.452, 22.61], [4.575, 2.205, 24.568], [5.649, 9.122, 20.914], [4.525, 0.455, 22.614], [0.693, 5.702, 23.092], [1.352, 9.24, 18.23], [8.05, 3.57, 18.219], [3.004, 1.978, 20.694], [9.774, 7.453, 22.607], [1.806, 7.453, 22.812], [8.51, 9.262, 20.8], [9.824, 2.204, 24.566], [7.384, 9.202, 24.616], [7.383, 5.697, 24.621], [7.029, 9.37, 19.447], [5.94, 9.202, 23.094], [5.694, 0.409, 18.869], [8.213, 5.451, 20.39], [2.133, 2.202, 24.627], [9.189, 7.225, 20.472], [9.631, 0.558, 20.501], [3.21, 9.497, 20.175], [2.134, 9.202, 24.626], [0.614, 9.296, 20.805], [3.278, 7.452, 24.203], [7.055, 0.451, 22.8], [4.525, 3.959, 22.616], [1.805, 0.452, 22.813], [8.827, 0.609, 16.171], [0.693, 2.201, 23.095], [5.901, 1.958, 20.95], [3.998, 3.298, 17.371], [4.791, 7.268, 18.461], [9.825, 9.198, 24.566], [8.529, 7.448, 24.193], [1.741, 2.462, 19.307], [7.382, 2.199, 24.615], [4.384, 0.676, 20.515], [4.382, 7.484, 20.454], [0.692, 9.201, 23.095], [9.506, 3.952, 20.524], [7.056, 3.952, 22.801], [4.715, 5.075, 16.61], [8.421, 2.207, 20.596], [3.637, 8.837, 15.807], [7.052, 7.449, 22.808], [3.278, 3.951, 24.202], [9.824, 5.699, 24.563], [8.528, 3.949, 24.191], [5.533, 5.97, 20.797], [4.892, 2.164, 15.883], [4.575, 5.702, 24.578], [7.201, 3.447, 15.204], [2.132, 5.702, 24.622], [1.264, 5.766, 18.924], [2.714, 4.194, 18.776], [3.028, 1.567, 17.987], [4.577, 9.204, 24.572], [5.938, 5.699, 23.099], [0.308, 5.656, 20.964], [2.477, 3.126, 15.721], [2.627, 6.164, 12.637], [8.562, 5.729, 12.118], [2.028, 6.397, 17.193], [9.77, 8.619, 16.307], [6.131, 8.349, 15.62], [3.393, 0.57, 15.778], [5.041, 4.107, 14.498], [3.918, 6.431, 14.554], [7.71, 1.468, 14.488], [4.299, 7.929, 12.432], [8.309, 0.328, 18.823], [10.285, 7.131, 18.886], [10.265, 10.244, 17.183], [5.054, 8.349, 14.043], [6.54, 5.547, 18.739], [0.248, 1.046, 18.762], [9.862, 8.776, 11.048], [1.169, 0.892, 15.919], [8.188, 7.442, 15.327], [5.48, 2.192, 12.638], [7.675, 5.949, 16.822]]}, "structure_after_r2SCAN": {"cell_angstrom": [10.5, 10.5, 30.0], "elements": "Si Si O O Si O Si O Si Si O O O O O O Si O O Si O O Si O O O O O Si O O O O Si O O Si Si O O Si O Si Si O O Si Si O O O O O O Si O O O O O O O Si O O Si O Si Si O O Si O O O Hf Hf O Hf Hf O Hf Hf O O O O O O Hf O O O O O O O O O Hf Hf O O O Hf Hf O O O Hf O O O O Hf O Hf O O Hf Hf O Hf Hf Hf Hf O O O O O Hf O Hf O O O O O Hf O O O Hf O O Eu O O O O Eu Eu O Eu O O O U U Eu O O O Eu O O", "tags": "10101111000111100010000110110000000110011110001110101001110001100001000111221222111212212211122122212112111212222121112212112121112222112121112211111111111111111111111", "positions_angstrom": [[0.314, 2.114, 15.251], [3.743, 7.962, 6.413], [1.384, 7.948, 12.593], [6.683, 7.696, 8.308], [9.551, 5.807, 13.267], [1.266, 7.724, 9.788], [5.145, 0.377, 12.547], [2.72, 5.641, 9.579], [7.82, 4.75, 7.466], [2.595, 2.684, 7.742], [5.491, 1.182, 6.579], [4.593, 3.448, 18.289], [9.417, 7.506, 13.322], [3.838, -0.057, 13.412], [5.43, 10.291, 11.03], [7.615, 5.301, 8.984], [2.109, 6.927, 8.722], [10.08, 1.79, 8.579], [6.348, 6.585, 10.786], [6.416, 6.373, 9.192], [4.412, 10.348, 8.541], [3.906, 3.559, 8.062], [4.159, 0.345, 7.005], [6.266, 10.056, 13.42], [6.573, 6.986, 13.386], [9.396, 4.462, 7.302], [5.977, 4.587, 12.626], [4.095, 1.799, 10.613], [6.806, 7.455, 6.696], [1.114, 6.364, 7.59], [6.284, 1.548, 9.076], [2.072, 2.208, 9.179], [2.573, 7.153, 5.561], [4.028, 4.717, 9.182], [5.128, 5.672, 8.53], [8.786, 1.658, 12.636], [0.019, 8.761, 9.576], [6.64, 1.864, 7.51], [7.368, 5.939, 6.44], [3.445, 3.7, 12.735], [0.996, 8.658, 19.399], [9.254, 2.334, 15.59], [-0.198, 1.19, 12.564], [9.496, 8.738, 6.768], [3.752, 9.564, 6.113], [1.523, 3.654, 7.069], [4.468, 3.031, 11.687], [0.764, 1.279, 9.574], [4.654, 4.188, 10.541], [0.493, 5.216, 5.373], [9.039, 5.377, 14.784], [6.892, 3.44, 7.233], [0.675, 2.05, 13.665], [9.544, 8.254, 8.329], [1.056, 6.641, 5.998], [0.468, 5.255, 12.835], [0.792, 10.168, 9.28], [0.493, 1.475, 11.128], [3.296, 7.754, 7.977], [2.926, 1.389, 6.852], [8.011, 1.134, 7.113], [-0.151, 10.109, 13.049], [-0.074, 8.569, 12.515], [10.473, 7.84, 5.816], [5.292, 7.533, 6.08], [9.605, 1.288, 7.085], [10.063, 10.273, 6.703], [5.041, 0.741, 9.778], [0.107, 3.94, 6.365], [7.954, 8.522, 6.226], [10.096, 2.412, 5.976], [6.82, 5.862, 12.18], [-0.884, 4.102, 18.006], [6.939, 7.649, 18.156], [0.776, 3.924, 22.147], [7.496, 0.423, 23.529], [5.909, 2.04, 18.681], [3.494, 7.429, 21.954], [2.249, 0.426, 23.539], [4.91, 2.175, 22.429], [1.548, 7.102, 19.476], [3.071, 6.954, 16.273], [8.169, 4.05, 16.258], [8.746, 3.928, 21.943], [-0.693, 2.3, 20.257], [8.745, 0.426, 21.947], [3.545, 2.179, 23.905], [4.807, 9.082, 20.237], [3.495, 0.429, 21.951], [-0.338, 5.676, 22.429], [1.14, 9.14, 17.82], [7.171, 3.613, 18.086], [1.819, 1.851, 20.292], [8.744, 7.427, 21.944], [0.775, 7.428, 22.149], [7.529, 9.248, 20.064], [8.793, 2.178, 23.903], [6.353, 9.176, 23.953], [6.352, 5.671, 23.958], [6.016, 9.308, 18.646], [4.91, 9.176, 22.431], [4.631, 0.327, 18.066], [7.341, 5.642, 19.834], [1.102, 2.176, 23.964], [8.355, 7.362, 19.787], [8.521, 0.575, 19.875], [2.308, 9.361, 20.011], [1.103, 9.176, 23.964], [-0.359, 9.122, 20.185], [2.247, 7.426, 23.541], [6.024, 0.425, 22.137], [3.495, 3.933, 21.953], [0.775, 0.426, 22.151], [8.25, -0.682, 15.699], [-0.338, 2.175, 22.432], [4.807, 1.81, 20.304], [3.031, 3.478, 17.096], [4.093, 7.478, 17.963], [8.794, 9.172, 23.903], [7.498, 7.422, 23.53], [0.746, 2.394, 18.811], [6.351, 2.173, 23.952], [3.258, 0.677, 19.775], [3.55, 7.47, 19.918], [-0.339, 9.175, 22.432], [8.428, 3.975, 19.832], [6.025, 3.926, 22.139], [3.969, 5.128, 16.477], [7.36, 2.184, 20.137], [3.121, 8.723, 15.389], [6.021, 7.424, 22.145], [2.247, 3.925, 23.54], [8.794, 5.673, 23.9], [7.498, 3.923, 23.528], [4.638, 5.917, 20.242], [3.894, 2.417, 15.632], [3.544, 5.676, 23.915], [6.76, 3.027, 15.338], [1.102, 5.676, 23.96], [0.382, 5.717, 18.358], [1.72, 4.169, 18.634], [2.359, 1.506, 17.878], [3.546, 9.178, 23.91], [4.908, 5.673, 22.436], [-0.641, 5.609, 20.225], [1.165, 3.156, 16.113], [2.388, 6.007, 12.33], [8.392, 5.462, 12.174], [1.352, 6.251, 16.715], [10.136, 8.079, 15.776], [5.652, 8.315, 15.475], [3.017, 0.376, 15.891], [4.949, 4.145, 14.513], [3.638, 6.374, 14.282], [7.546, 1.213, 14.316], [4.119, 7.807, 12.108], [7.185, 0.438, 18.276], [9.624, 7.402, 18.242], [9.889, 9.602, 16.83], [4.727, 8.27, 13.791], [5.683, 5.536, 18.21], [-0.622, 0.721, 18.222], [9.765, 8.708, 10.989], [0.7, 0.541, 15.745], [7.825, 7.43, 15.271], [5.484, 2.008, 12.656], [6.917, 5.622, 16.24]]}, "run_times": ["melt and quench of 2 cells with the learned potential PET-MAD, 64 runs (167 atoms): 3,577 to 6,317 s each on 4 vCPUs (AMD EPYC, Intel Xeon).", "r²SCAN relaxation in VASP, 128 runs (167 atoms): 1,064 to 16,756 s each on 16 vCPUs (AMD EPYC, Intel Xeon).", "HSE06 single point in VASP, 4 runs (167 atoms): 1,799 to 2,546 s each on 16 vCPUs (AMD EPYC)."]}